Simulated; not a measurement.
{"formula": "Ba3FeSb2O9", "space_group": "C2/m", "property": "magnetic moments under pressure", "method": {"name": "r²SCAN+U (U = 2.5 eV on Fe), from cells of slightly less and more volume with the shape and atoms relaxed, at 0 K", "program": "dft", "known_error": "In our tests of r²SCAN on three strongly magnetic metals, the net moment's fall with pressure was within 12% of the measured one in two of them, but three times too small in YFe₂, and in 29 crystals whose d ln m/d ln V was 1 or more, another meta-GGA found no magnetic order in half, and typically differed by a factor of two in the rest."}, "notes": ["The values leave out spin–orbit coupling.", "The remaining notes are on the crystal's structure and ground state.", "r²SCAN+U can choose the wrong magnetic order, or give one to a crystal that really has none.", "With a U, an order of the d orbitals can distort a crystal far more than it really does."], "caution": "The crystal's structure or ground state is in some doubt; see the notes after the results.", "values": {"log_moment_slope_with_log_volume": 0.07, "hydrostatic_bulk_modulus_GPa": 137}, "structure": {"cell": {"a": 9.984, "b": 5.827, "c": 7.146, "beta": 91.21}, "sites": [["Ba", "2a", 0, 0, 0], ["Ba", "4i", 0.3345, 0, 0.3441], ["Fe", "2c", 0, 0, 0.5], ["Sb", "4i", 0.3315, 0, 0.8292], ["O", "2b", 0, 0.5, 0], ["O", "4e", 0.25, 0.25, 0], ["O", "4i", 0.1654, 0, 0.6781], ["O", "8j", 0.09, 0.2586, 0.3211]], "relaxed_in": "r²SCAN+U (U = 2.5 eV on Fe)", "starting_structure": "a calculated one from the Alexandria database"}, "ground_state": {"method": "r²SCAN+U", "program": "dft", "energy_above_hull_meV_per_atom": 13, "magnetic_order": "antiferromagnetic"}, "notes_on_the_results": {"notes": ["With 2% less and more volume (steps of 0.02 in ln V), and the shape and atoms relaxed, in the same magnetic order, the pressure changes by +2.88 and −2.61 GPa, which is a bulk modulus of 137 GPa. Each 1% of volume changes a by 0.32%, b by 0.37% and c by 0.31%, and the angles too.", "The integral of the spin density's size, which is 0.27 μB per atom, changes by −0.17% when squeezed and by +0.13% when stretched, so d ln m/d ln V is 0.07.", "The remaining notes are on the crystal's structure and ground state.", "The crystal's relaxation began in space group P-3m1 with 15 atoms in the primitive cell, and didn't keep that symmetry.", "The ground state's Fermi level lies about 0.5 eV above a gap of about 0.9 eV, with 2 electrons between them for every 30 atoms.", "The crystal comes out as a metal with its U, which suits insulators: a U favours moments, and an order of charges or orbitals that would open a gap can be missed."]}, "run_times": {"this_property": ["r²SCAN+U relaxation in a fixed cell, 9 runs (30 atoms, 252 k-points, spin-polarised): from 4.2 min (1 step) to 24 min (6 steps) on 16 vCPUs (AMD EPYC), summing to 96 min."]}}